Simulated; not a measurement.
{"formula": "C15H19BBr2Fe", "space_group": "P-1", "property": "refractive index and optical absorption", "method": {"name": "r²SCAN+rVV10 by independent particles, moved to HSE06's gap, without excitons, local fields, phonons or spin–orbit coupling", "program": "dft"}, "notes": ["The onsets rest on HSE06's gap, which is too narrow in such crystals, and leave out excitons, which lower a real edge and so take back much of that error, or reverse it. In our two tests, that gap lay 0.3 and 0.4 eV above the measured edge of absorption.", "Coordinates of k are in the reciprocal axes of the conventional cell.", "The remaining notes are on the crystal's structure and ground state.", "In a crystal of molecules, the gap in r²SCAN+rVV10 was typically 35 to 45% narrower than by G₀W₀ in our tests."], "caution": "Some of these results are doubtful; see the notes after them.", "structure": {"cell": {"a": 7.046, "b": 8.55, "c": 12.838, "alpha": 94.2, "beta": 91.65, "gamma": 106.12}, "sites": [["Fe", "2i", 0.0999, 0.1239, 0.2643], ["B", "2i", 0.1393, 0.6341, 0.7472], ["C", "2i", 0.0927, 0.0242, 0.6453], ["C", "2i", 0.0993, 0.8601, 0.6276], ["C", "2i", 0.1424, 0.0759, 0.7535], ["C", "2i", 0.1555, 0.8071, 0.7255], ["C", "2i", 0.179, 0.9434, 0.803], ["C", "2i", 0.2696, 0.2533, 0.0495], ["C", "2i", 0.2719, 0.8981, 0.1101], ["C", "2i", 0.3038, 0.2065, 0.1566], ["C", "2i", 0.3064, 0.0474, 0.1837], ["C", "2i", 0.3497, 0.0571, 0.2941], ["C", "2i", 0.3492, 0.3153, 0.2504], ["C", "2i", 0.3683, 0.9196, 0.3546], ["C", "2i", 0.3752, 0.2224, 0.3354], ["C", "2i", 0.374, 0.4947, 0.2569], ["C", "2i", 0.42, 0.2838, 0.4475], ["H", "2i", 0.0496, 0.0962, 0.5882], ["H", "2i", 0.065, 0.7844, 0.5545], ["H", "2i", 0.1444, 0.1937, 0.7912], ["H", "2i", 0.1583, 0.8922, 0.0492], ["H", "2i", 0.1793, 0.149, -0.0006], ["H", "2i", 0.2183, 0.9421, 0.8847], ["H", "2i", 0.1931, 0.3481, 0.0516], ["H", "2i", 0.2239, 0.7869, 0.1506], ["H", "2i", 0.2612, 0.8048, 0.3255], ["H", "2i", 0.2776, 0.5267, 0.199], ["H", "2i", 0.3455, 0.9423, 0.4374], ["H", "2i", 0.3417, 0.5403, 0.3341], ["H", "2i", 0.368, 0.3908, 0.4663], ["H", "2i", 0.35, 0.1907, 0.4989], ["H", "2i", 0.4074, 0.8947, 0.0713], ["H", "2i", 0.4095, 0.3003, 0.012], ["H", "2i", 0.4204, 0.6817, 0.5333], ["H", "2i", 0.4734, 0.4393, 0.7576], ["H", "2i", 0.516, 0.9029, 0.3482], ["Br", "2i", 0.0891, 0.4616, 0.6352], ["Br", "2i", 0.1699, 0.5698, 0.8865]], "relaxed_in": "r²SCAN+rVV10", "starting_structure": "a measured one from the Crystallography Open Database"}, "values": {"refractive_index_at_long_wavelengths": 1.79, "electronic_permittivity": 3.19, "refractive_index_at_589_nm": 1.83, "refractive_index_at_589_nm_by_polarisation": {"at 33° from c": 1.78, "at 39° from b": 1.8, "at 16° from a": 1.9}, "birefringence_at_long_wavelengths": 0.074, "birefringence_at_589_nm": 0.112, "abbe_number": 24, "onset_of_direct_absorption_at_1_per_μm_eV": 3.61, "onset_above_band_gap_eV": 0.06, "onset_of_direct_absorption_at_10_per_μm_eV": 3.72, "direct_absorption_at_589_nm_per_μm": 0, "efficiency_of_an_ideal_solar_cell_0.5_μm_thick_by_direct_absorption_percent": 0.9}, "ground_state": {"method": "r²SCAN+rVV10", "program": "dft", "energy_above_hull_meV_per_atom": 105, "magnetic_order": "none"}, "notes_on_the_results": {"notes": ["The shift to HSE06's gap, of 1.27 eV, is probably set by d or f levels. It would then be false for the other transitions, and this spectrum far from the real one.", "Every transition is moved up by 1.27 eV, which makes the least direct gap 3.57 eV, as in HSE06. The band gap in HSE06 is 3.55 eV, and without phonons nothing is absorbed between the two.", "The transition across r²SCAN+rVV10's least direct gap, at the zone-boundary point k = (0.5, 0, −0.5), is weak: its Kane energy 2|p|²/m is 0.02 eV, as a mean over polarisations. That is summed over the 2 transitions within about 0.03 eV of the lowest. The first transition at that point whose mean Kane energy is 1 eV or more lies 2.34 eV higher.", "Some polarisation reaches 1 per μm at 3.59 eV, and each has done so by 4.70 eV. But they don't all reach it at once until 4.92 eV.", "Up to 11 eV, the mean ε₂, smoothed by 0.1 eV, has 5 peaks, of which the lowest in energy and the most prominent are 1.0 at 3.8 eV, 1.7 at 5.0 eV, 4.5 at 6.0 eV and 3.3 at 8.2 eV.", "If this gap lies between the filled and the empty d levels of Fe, HSE06 may overstate it, since in pyrite it sets such levels over 1 eV farther apart than GW does (Zhang and Jiang, 2021, Front. Chem. 9, 747972). The onsets would then be too high, and the index too low.", "The remaining notes are on the crystal's structure and ground state.", "Its volume ends 6% smaller than in the measured structure from which it began. The calculation leaves out thermal and zero-point expansion."], "on_the_method": {"known_error": "In our test on pyrite, in which so large a shift was set by d levels, this method put the edge of absorption over 1 eV too high."}}, "run_times": {"this_property": ["HSE06 single point with band energies (76 atoms, 12 k-points, bands at 6 k-points): 42 s on 32 vCPUs (Intel Xeon).", "r²SCAN+rVV10 single point with independent-particle optics (76 atoms, 24 k-points, 303 bands, k·p interpolation between the k-points): 81 s on 16 vCPUs (Intel Xeon).", "r²SCAN+rVV10 single point with independent-particle optics (76 atoms, 24 k-points, 1 k-point for the optics, 108 empty bands): 59 s on 16 vCPUs (Intel Xeon).", "Together these used 60 vCPU-minutes."]}}